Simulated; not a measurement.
{"formula": "SrGaGe", "space_group": "P3m1", "property": "relaxed structure and formation energy", "method": {"name": "r²SCAN", "program": "dft", "known_error": "On alloys and other crystals with few anions or none in our tests, it missed measured formation enthalpies by 0.05 eV per atom and volumes by 1.5% on average. Its competing phases and elements may have used any of our builds. Put on one zero, their energies agreed within 0.13 meV per atom in nine of ten, but about one magnetic run in fifty ended in another state."}, "notes": ["A learned potential took the relaxation's first steps, and DFT finished it. No distortion of lower symmetry was looked for, except any that an order of spins or orbitals brings, so the crystal may be unstable against one.", "The hull is built from a list of measured and predicted phases of these elements, in the same method. Most of those were relaxed by a learned potential and then loosely by DFT, which in a few left the potential's cell as it was.", "The states at the Fermi level are averaged over about 0.1 eV.", "The formation energy is relative to fcc Sr (ferromagnetic in r²SCAN, unlike the real metal; the moments lower that metal by about 8 meV per Sr atom), α-Ga and diamond Ge."], "structure": {"cell": {"a": 4.242, "c": 4.803}, "sites": [["Sr", "1a", 0, 0, 0], ["Ga", "1b", "1/3", "2/3", 0.448], ["Ge", "1c", "2/3", "1/3", 0.5478]], "relaxed_in": "r²SCAN", "before_relaxation": {"source": "a guess, made by putting other elements into a known structure and scaling its cell", "space_group": "P3m1", "cell": {"a": 4.4, "c": 4.756}, "sites": [["Sr", "1a", 0, 0, 0], ["Ga", "1b", "1/3", "2/3", 0.4712], ["Ge", "1c", "2/3", "1/3", 0.549]]}}, "values": {"formation_energy_eV_per_atom": -0.623, "energy_above_hull_meV_per_atom": 13, "cohesive_energy_eV_per_atom": 3.46, "band_gap_eV": 0.0, "states_at_fermi_level_per_eV_per_atom": 0.38, "unenhanced_sommerfeld_coefficient_mJ_per_K2_per_mol_of_atoms": 0.89, "density_g_per_cm3": 5.1, "volume_Å3_per_atom": 24.96, "magnetic_order": "none", "dimensions_of_bonding": 3, "is_polar": true, "nearest_neighbours_Å": {"Ga–Ge": 2.5, "Sr–Ga": 3.26}, "neighbours": {"Sr": "6 Ga (3 at 3.26 and 3 at 3.61 Å) and 6 Ge (3 at 3.27 and 3 at 3.59 Å)", "Ga": "3 Ge at 2.50 Å and 6 Sr (3 at 3.26 and 3 at 3.61 Å)", "Ge": "3 Ga at 2.50 Å and 6 Sr (3 at 3.27 and 3 at 3.59 Å)"}, "lowest_mixture_of_other_formulas": [{"formula": "Sr3Ga4Ge2", "space_group": "C2/m", "share_of_atoms": 0.75, "formation_energy_eV_per_atom": -0.642, "structure_is_from": "Alexandria"}, {"formula": "SrGe2", "space_group": "P-3m1", "share_of_atoms": 0.25, "formation_energy_eV_per_atom": -0.572, "structure_is_from": "the Materials Project"}], "energy_above_that_mixture_meV_per_atom": 2}, "notes_on_the_results": {"notes": ["The crystal lies 13 meV per atom above another structure of this formula, one from the Materials Project in space group P6_3/mmc. That structure has a formation energy of −0.636 eV per atom and 24.9 Å³ per atom, and is listed with 12 atoms in its primitive cell. On its own mesh of k-points, that structure's gap is zero in r²SCAN. The Materials Project or the COD lists a sample in that space group.", "No moments survive from a start with parallel spins."]}, "run_times": {"relaxation_and_ground_state": ["The learned potential PET-MAD, first guess at the structure, which DFT may not use (3 atoms): 11 s on 4 vCPUs (AMD EPYC).", "r²SCAN single point, 3 runs (3 atoms): from 6 s (486 k-points, light settings) to 7 s (486 k-points, spin-polarised, light settings) on 4 vCPUs (AMD EPYC), summing to 20 s.", "r²SCAN relaxation (3 atoms, 486 k-points, 6 steps): 10 s on 4 vCPUs (AMD EPYC).", "r²SCAN relaxation (3 atoms, 3,402 k-points, 6 steps): 20 s on 16 vCPUs (AMD EPYC).", "r²SCAN single point with band energies (3 atoms, 648 k-points, bands at 350 k-points): 14 s on 4 vCPUs (AMD EPYC).", "Together these used 9.0 vCPU-minutes."]}}